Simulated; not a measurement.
{"formula": "La3AgSnSe7", "space_group": "P6_3", "property": "Mössbauer parameters", "of": {"nucleus": "119Sn"}, "method": {"name": "r²SCAN+rVV10", "program": "dft", "known_error": "In our tests its isomer shifts missed 27 measured ones by 0.12 mm/s on average, and its splittings were typically a quarter off, and too large for tin(II)."}, "notes": ["The parameters are for atoms at rest. Velocities are for the γ ray of 23.87 keV. The splitting has the sign of eQVzz, for the excited level's tabulated quadrupole moment Q of −132 mb (Stone, IAEA, INDC(NDS)-0833, 2021).", "The isomer shift is against CaSnO₃ or SnO₂, from the density at the nucleus by a straight line that is fitted to the measured shifts of 27 sites. How well it ranks similar crystals hasn't been tested.", "Spin–orbit coupling is left out, which can move the gradients at and beside Sn. In our tests it moved some heavy elements' by next to nothing, and Bi's in Bi₂Se₃ by over half.", "The remaining notes are on the crystal's structure and ground state.", "r²SCAN+rVV10 puts Cu's and Ag's filled d levels too high, so such a compound's gap is typically 0.6 to 1.1 eV too narrow, and can close."], "values": {"sites": {"Sn": {"isomer_shift_mm_per_s": 1.61, "quadrupole_splitting_mm_per_s": 0.24, "Vzz_1e21_V_per_m2": -2.91, "asymmetry": 0, "Vzz_axis": "along c (towards a neighbouring Se)"}}}, "structure": {"cell": {"a": 10.839, "c": 6.26}, "sites": [["Ag", "2a", 0, 0, 0], ["La", "6c", 0.1347, 0.3576, 0.4409], ["Sn", "2b", "1/3", "2/3", 0.8586], ["Se", "2b", "1/3", "2/3", 0.2558], ["Se", "6c", 0.0886, 0.5734, 0.6914], ["Se", "6c", 0.1037, 0.2691, 0.9628]], "relaxed_in": "r²SCAN+rVV10", "starting_structure": "a calculated one from the Materials Project"}, "ground_state": {"method": "r²SCAN+rVV10", "program": "dft", "energy_above_hull_meV_per_atom": 0, "magnetic_order": "none"}, "notes_on_the_results": {"notes": ["By Löwdin's projections, Sn's valence shell holds 1.25 s and 2.08 p electrons, of which the p orbital along the axis of Vzz holds 0.70 electrons, and the two across it 0.69 each on average. These counts move charge from anions to cations, so they compare only between sites with like neighbours, and to about 0.03 electron. In our tests an imbalance of under 0.2 electron followed the gradient poorly. In a few test crystals an s electron was worth about +3.6 mm/s of shift, and a p electron −0.4."]}, "run_times": {"this_property": ["r²SCAN+rVV10 single point with electric field gradients (24 atoms, 96 k-points): 21 s on 16 vCPUs (AMD EPYC).", "r²SCAN+rVV10 single point (24 atoms, 96 k-points): 37 s on 16 vCPUs (AMD EPYC).", "Together these used 15 vCPU-minutes."]}}